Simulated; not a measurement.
{"reaction": "TiH(OMe)3 → Ti(OMe)3 + H", "what": "Loss of H from hydridotrimethoxotitanium as a radical, in the gas", "ligands": {"OMe": "methoxo"}, "about": "Each species is calculated as one uncharged molecule in vacuum, in its lowest form found, whatever its form in a real solid, liquid or vapour. Molecules are chosen to fill series, and some have never been made.", "series": ["Loss of H from MH(OMe)3 as a radical, in the gas", "Loss of X from Ti(OMe)3X as a radical, in the gas", "Loss of H from TiHZ3 as a radical, in the gas"], "method": {"program": "The DFT code, in Gaussian basis sets, with all electrons and scalar relativity (X2C).", "structures": "Shapes, conformers and spins were searched with the learned potential OrbMol-v2. The lowest few of each spin were then relaxed in PBE0-D3(BJ), which also gave the harmonic vibrations. That used x2c-TZVPPall on C and H, and the energies' basis on other atoms.", "energies": "Single points on those structures, each with a search for lower electronic states, in x2c-TZVPPall (quadruple zeta from K on) with added diffuse functions, and with no counterpoise correction. Open shells are unrestricted, and so is a singlet where that lowers it. Each species has the spin that is lowest in ωB97M-V, which is the main method. ωB97M(2) is a double hybrid. Its second-order term can fail badly for a partly filled d shell, above all in the first row.", "CCSD(T)": "On restricted Hartree–Fock orbitals, in x2c-TZVPPall, plus MP2's change on going to x2c-QZVPPall with added diffuse functions. Hf to Hg instead have cc-pwCVTZ-PP and cc-pwCVQZ-PP, with core potentials. The valence is correlated, with any shells just under it, and the rest is frozen. It isn't extrapolated to a complete basis.", "thermal_terms": "An ideal gas at 1 bar, of rigid rotors with PBE0-D3(BJ)'s unscaled harmonic vibrations. The entropy of modes under about 100 cm⁻¹ is damped by Grimme's formula. Only one conformer counts, so entropies and free energies of floppy molecules are rough. All the methods share these terms, and the spin–orbit shift.", "charges_and_bond_orders": "Intrinsic charges and spin populations come from the DFT code's own form of intrinsic atomic orbitals, and bond orders are Wiberg–Mayer indices in similar orbitals.", "spin_orbit_coupling": "Only degenerate radicals' first-order lowering is counted, from their PBE0 orbitals, or for a free atom from the DFT code's built-in PBE atom."}, "check_against_measurements": "This reaction counts as unchecked, as the check had too few cases like it. On 30 measured transition metals' bond enthalpies (nearly all to F, Cl or methyl, and none of them to Zr or Hf), ωB97M-V is off by a mean of 18 kJ/mol (4.8%), and passes the marks that were set beforehand.", "check_of_the_search": "Of 139 random reactions that were searched again, with 2.5 times the effort and other random starts, 0 of 263 species and 2 of 32 saddles came out over 4 kJ/mol lower. The largest fall in a barrier was 41 kJ/mol (13%). The reaction enthalpies moved by a mean of 0.1 kJ/mol (0.04%). That leaves out 1 whose repeat hadn't ended.", "products_less_reactants": {"enthalpy_at_298_K_kJ_per_mol": {"ωB97M-V": 244.3, "PBE0-D3(BJ)": 239.1, "r²SCAN-D4": 261.3, "ωB97M(2)": 251.8, "CCSD(T)": 256.5}, "agreement": "The 5 values agree on its sign. They span 22 kJ/mol, or 9% of ωB97M-V's.", "its_parts_kJ_per_mol": {"ωB97M-V electronic energy": 257.6, "spin–orbit shift": 0.0, "PBE0-D3(BJ) zero-point energy": -19.6, "heating to 298 K": 6.3}, "PBE0-D3(BJ)_entropy_at_298_K_J_per_mol_K": 129, "ωB97M-V_Gibbs_energy_at_1_bar_kJ_per_mol": {"298 K": 206, "500 K": 179, "700 K": 152}, "D3(BJ)_dispersion's_part_of_PBE0's_value_kJ_per_mol": 3.4}, "the_broken_bond_in_PBE0-D3(BJ)": {"ligand": "H", "distances_Å": {"Ti–H": 1.7}, "bond_order": 0.84, "relaxed_force_constant_N_per_m": 171, "ligand's_intrinsic_charge_e": -0.31, "ligand's_Bader_charge_e": -0.48, "electronic_energy_to_part_the_unrelaxed_fragments_kJ_per_mol": 276, "their_relaxation_afterwards_kJ_per_mol": {"the rest": -23, "the ligand": 0}}, "ceilings_on_the_rate": {"method": "A rough ceiling, as no path was searched: the equilibrium constant, times the rate at which the two products would rejoin if every collision of hard spheres 5 Å across did so, and at most kT/h. A barrier to rejoining, a change of spin or the need to line up makes the real rate lower, perhaps by powers of ten. It's the forward rate alone, in the high-pressure limit, so a small molecule at a reactor's pressure can be far slower, and a surface far faster. The rates aren't checked against measurements, and an error of 10 kJ/mol changes one 8-fold at 300 °C. The methods share their entropies, whose error can be tenfold too, and isn't in the spread.", "200 °C": {"log10_of_the_rate_per_s": {"ωB97M-V": -9.6, "PBE0-D3(BJ)": -9.0, "r²SCAN-D4": -11.5, "ωB97M(2)": -10.4, "CCSD(T)": -10.9}, "spread_across_methods_in_powers_of_ten": 2.4, "in_ωB97M-V": {"set_by": "the products' parting", "ΔH_kJ_per_mol": 246, "log10_of_the_prefactor_of_exp(−ΔH/RT)_per_s": 17.6}}, "300 °C": {"log10_of_the_rate_per_s": {"ωB97M-V": -4.9, "PBE0-D3(BJ)": -4.4, "r²SCAN-D4": -6.4, "ωB97M(2)": -5.6, "CCSD(T)": -6.0}, "spread_across_methods_in_powers_of_ten": 2.0, "in_ωB97M-V": {"set_by": "the products' parting", "ΔH_kJ_per_mol": 247, "log10_of_the_prefactor_of_exp(−ΔH/RT)_per_s": 17.6}}, "400 °C": {"log10_of_the_rate_per_s": {"ωB97M-V": -1.6, "PBE0-D3(BJ)": -1.2, "r²SCAN-D4": -2.9, "ωB97M(2)": -2.2, "CCSD(T)": -2.5}, "spread_across_methods_in_powers_of_ten": 1.7, "in_ωB97M-V": {"set_by": "the products' parting", "ΔH_kJ_per_mol": 247, "log10_of_the_prefactor_of_exp(−ΔH/RT)_per_s": 17.6}}}, "species": [{"species": "TiH(OMe)3", "name": "hydridotrimethoxotitanium", "formula": "C3H10O3Ti", "spin": "singlet", "starts_relaxed": {"by the learned potential": 32, "by DFT, until clearly higher": 1}, "in_PBE0-D3(BJ)": {"bonds_to_the_centre": [{"ligand": "H", "count": 1, "distances_Å": {"Ti–H": 1.7}, "bond_order": 0.84, "relaxed_force_constant_N_per_m": 171, "ligand's_intrinsic_charge_e": -0.31}, {"ligand": "OMe", "count": 3, "distances_Å": {"Ti–O": 1.771}, "bond_order": 1.03, "relaxed_force_constant_N_per_m": 388, "ligand's_intrinsic_charge_e": -0.34}], "angles_degrees": {"H–Ti–O": [105], "O–Ti–O": [114]}, "centre's_charge_e": {"intrinsic": 1.35, "Bader": 2.19}, "dipole_moment_D": 2.7, "highest_filled_level_eV": -7.74, "orbital_gap_eV": 7.01, "zero_point_energy_kJ_per_mol": 345.5, "entropy_at_298_K_J_per_mol_K": 454, "strongest_harmonic_infrared_bands_[cm⁻¹,km/mol]": [[696, 357], [1208, 1349], [1744, 318], [3015, 270], [3088, 175]], "atoms_Å": "Ti 0.000 0.000 0.000; H -0.875 -1.439 -0.230; C 0.208 0.537 3.047; O -0.182 0.360 1.725; H 0.088 1.584 3.340; H 1.255 0.252 3.191; H -0.414 -0.078 3.703; C -1.522 2.304 -1.411; O -0.788 1.175 -1.065; H -0.889 3.020 -1.943; H -2.351 2.022 -2.066; H -1.933 2.793 -0.522; C 2.817 -0.372 -1.242; O 1.656 -0.406 -0.479; H 2.678 0.231 -2.144; H 3.640 0.053 -0.660; H 3.095 -1.387 -1.541"}}, {"species": "Ti(OMe)3", "name": "trimethoxotitanium", "formula": "C3H9O3Ti", "spin": "doublet", "⟨S²⟩_in_ωB97M-V": 0.752, "starts_relaxed": {"by the learned potential": 32, "by DFT, until clearly higher": 1}, "in_PBE0-D3(BJ)": {"bonds_to_the_centre": [{"ligand": "OMe", "count": 3, "distances_Å": {"Ti–O": 1.791}, "bond_order": 0.95, "relaxed_force_constant_N_per_m": 405, "ligand's_intrinsic_charge_e": -0.42}], "angles_degrees": {"O–Ti–O": [120]}, "centre's_charge_e": {"intrinsic": 1.25, "Bader": 1.92}, "centre's_intrinsic_spin_population": 1.07, "dipole_moment_D": 0.03, "highest_filled_level_eV": -5.28, "orbital_gap_eV": 4.35, "zero_point_energy_kJ_per_mol": 325.9, "entropy_at_298_K_J_per_mol_K": 468, "strongest_harmonic_infrared_bands_[cm⁻¹,km/mol]": [[206, 29], [620, 308], [1226, 1595], [3004, 346], [3072, 224]], "atoms_Å": "Ti 0.000 0.000 0.000; C -2.949 -1.004 0.613; O -1.660 -0.564 0.366; H -2.949 -1.786 1.380; H -3.402 -1.415 -0.295; H -3.578 -0.181 0.968; C 1.342 -0.716 -2.787; O 0.753 -0.405 -1.573; H 0.824 -1.552 -3.268; H 2.392 -0.996 -2.649; H 1.306 0.144 -3.464; C 1.593 1.722 2.140; O 0.903 0.973 1.202; H 1.479 2.792 1.937; H 2.661 1.483 2.119; H 1.217 1.525 3.150"}}, {"species": "H", "name": "hydrogen atom", "formula": "H", "smiles": "[H]", "spin": "doublet", "⟨S²⟩_in_ωB97M-V": 0.75}], "run_times": ["search over shapes, conformers and spins, with the learned potential OrbMol-v2, 2 runs (16 to 17 atoms): 94 to 100 s each on 4 vCPUs (AMD EPYC).", "PBE0-D3(BJ) relaxations and vibrations, in the DFT code, 2 runs (16 to 17 atoms): 99 to 177 s each on 8 vCPUs (AMD EPYC).", "single points in four functionals, with PBE0's charges and bond orders, in the DFT code, 2 runs (16 to 17 atoms): 61 to 165 s each on 8 vCPUs (AMD EPYC).", "PBE0-D3(BJ) relaxations and vibrations, in the DFT code (1 atoms): 4 s on 4 vCPUs (Intel Xeon).", "single points in four functionals, with PBE0's charges and bond orders, in the DFT code (1 atoms): 7 s on 4 vCPUs (Intel Xeon).", "CCSD(T) in a triple-zeta basis, and MP2 in a quadruple-zeta one, in the DFT code (17 atoms): 211 s on 16 vCPUs (AMD EPYC).", "CCSD(T) in a triple-zeta basis, and MP2 in a quadruple-zeta one, in the DFT code, in which at least one calculation stopped for want of memory (16 atoms): 215 s on 16 vCPUs (AMD EPYC).", "CCSD(T) in a triple-zeta basis, and MP2 in a quadruple-zeta one, in the DFT code (16 atoms): 926 s on 32 vCPUs (AMD EPYC).", "CCSD(T) in a triple-zeta basis, and MP2 in a quadruple-zeta one, in the DFT code (1 atoms): 2 s on 4 vCPUs (AMD EPYC).", "PBE0-D3(BJ) single points of the two unrelaxed fragments, in the DFT code (16 atoms): 19 s on 4 vCPUs (AMD EPYC)."]}